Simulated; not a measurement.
{"material": "amorphous SiO₂/largely crystalline HfO₂ with an oxide layer of Ti, at 10.9×10¹⁴ cations/cm²", "family": "thinner and thicker dipole layers between amorphous silica and largely crystalline hafnia", "design": {"dopant": "Ti", "codopant": null, "share": 50, "cations": 12}, "added_cations_1e14_per_cm2": {"Ti": 10.88}, "method": "Learned potentials made this structure. NEP89 quenched the two films, and PET-MAD relaxed them, and then, with every mass set to 25 u, melted the middle of the stack at 5000 K, held it at 3200 K for 4.5 ps, cooled it to 1400 K in 9 ps and then to 100 K, and relaxed it. r²SCAN at 500 eV (PAW, Γ point, dipole correction) then relaxed it for up to 12 steps, towards 0.12 eV/Å. Atoms tagged 0 stayed where the potentials put them, and those tagged 2 moved as one body. The undoped stacks' and crystalline oxides' values were calculated beforehand in the DFT code, with the same PAW files. A threshold shift is the vacuum step of a blank, which is the same stack with a layer of HfO₂, less this stack's. The blank's layer has as many cations as this one. What HSE06 adds to the blank is taken from a blank with eight. No cell was tested for whether bonds still join the silica to the hafnia.", "check_against_measurements": "At this dose the method failed its check. With La, Al and Y, mean shifts from the blank were 0.37 V off, where predicting no shift gives 0.29, though the three came out in the measured order. From the stack with no layer, which wasn't the check's zero, they were 0.20 V off. The measured values were interpolated or scaled from other doses, and the other elements and quantities are unchecked at this one. Measured with Ti alone, in other stacks: about +0.25 V for 1 nm of its oxide (Maeng et al., Applied Physics Letters 96, 082905, 2010).", "limits": "There is no silicon channel, gate metal or fixed charge, and the layer was put at the interface by hand. The potentials have no explicit long-range electrostatics. PET-MAD's energies favour large dipoles more than r²SCAN's do, so it probably exaggerates differences between layers. The slab's free faces can set its gap. The melt's height is fixed by an assumed volume for each oxide, which the added thickness mostly repeats.", "note": "This is one small glass. Its step scatters from glass to glass by 0.6 to 1.2 V, depending on the layer, so only the mean of many is a prediction. A state's shares are as the DFT code divides it among the atoms, and another division would give other shares.", "zero_of_the_shifts": "The blank only adds HfO₂ to HfO₂, which should shift nothing, yet its vacuum step lies 0.41 ± 0.05 V from that of the stack with no layer, for an unknown cause. So the zero of these shifts is unsure by about that much, and those from the blank were mostly more negative than the measured ones. This layer's mean shift is negative from the blank and positive from the stack with no layer, so the calculation doesn't show which way it moves a threshold.", "threshold_shift_of_all_cells_V": {"mean": -0.198, "standard_error": 0.073, "cells": 126, "mean_from_the_stack_with_no_layer": 0.211}, "r2SCAN": {"vacuum_step_hafnia_less_silica_eV": 0.138, "slab_gap_eV": 2.894, "highest_filled_state_shares": {"Si": 0.0, "O": 0.95, "Hf": 0.04, "Ti": 0.01}, "lowest_empty_state_shares": {"Si": 0.01, "O": 0.22, "Hf": 0.02, "Ti": 0.75}, "threshold_shift_V": -0.878, "largest_force_left_eV_per_angstrom": 0.111, "dopants": {"Ti": {"effective_coordination_number": 4.67, "oxygen_bond_angstrom": 1.891, "share_of_its_oxygens_on_Si": 0.35, "share_of_its_oxygens_on_Hf": 0.54}}, "Si_O_Si_bridges": 39, "oxygens_on_one_Si": 19, "O_O_bonds": 0}, "structure_from_the_learned_potentials": {"cell_angstrom": [10.5, 10.5, 31.0], "elements": "Si O O Si Si Si Si O O Si Si O Si O O O O O O Si O O Si O O O O Si O Si O Si O O O O O O Si O O O Si O Si O Si Si O Si O Si Si O O Si O O O O O O O Si O Si O O O O O O O O O O Hf O O O O O O Hf Hf O Hf Hf Hf Hf O Hf O O Hf Hf Hf O O O O O O Hf Hf O O O O O O O Hf O O Hf O O O O O Hf O Hf O O O O O O O Hf O Hf O Hf Hf O O O Hf O Hf Hf Ti Ti O Ti O O O O Ti O O Ti Ti O O O O O Ti Ti O O O O O Ti O O O O O O Ti Ti O Ti", "tags": "111001111100101010001101100110101000101010111000011100101001101101110101111211211211111112111211211121221121112122111221211122121221121121112211111111111111111111111111111111111111", "positions_angstrom": [[5.548, 2.006, 13.171], [4.253, 4.588, 10.574], [2.018, 5.894, 10.518], [3.596, 3.694, 6.559], [5.059, 10.08, 8.379], [9.225, 3.799, 11.978], [4.928, 7.873, 15.067], [8.895, 10.454, 11.923], [8.406, 10.053, 14.525], [0.602, 8.225, 13.031], [6.963, 6.134, 8.146], [6.933, 4.547, 8.437], [9.648, 9.545, 10.83], [4.485, 0.013, 5.168], [8.602, 4.502, 13.305], [4.47, 0.942, 7.682], [10.404, 1.072, 14.336], [0.477, 1.61, 7.826], [4.698, 9.013, 7.231], [1.615, 8.083, 7.018], [5.004, 6.43, 14.292], [10.255, 5.907, 9.254], [4.222, 6.594, 6.512], [9.949, 2.449, 12.6], [8.159, 3.564, 10.751], [10.227, 4.294, 7.168], [6.672, 10.283, 8.545], [4.42, 8.77, 11.064], [6.464, 3.921, 15.363], [5.058, 1.201, 6.165], [3.13, 5.251, 12.865], [3.952, 9.093, 5.767], [10.157, 0.032, 9.677], [4.401, 7.62, 5.231], [2.312, 8.982, 5.808], [0.42, 6.954, 6.945], [0.006, 4.531, 11.347], [8.428, 6.353, 7.444], [4.308, 3.276, 9.613], [5.656, 6.439, 7.254], [0.377, 8.704, 11.496], [4.059, 3.789, 8.106], [0.905, 2.349, 13.743], [3.26, 2.097, 10.053], [7.269, 3.274, 9.398], [4.502, 2.638, 5.715], [7.608, 0.792, 7.646], [0.862, 3.185, 7.643], [8.03, 2.126, 8.518], [7.226, 7.825, 10.824], [2.137, 7.499, 17.958], [0.808, 4.975, 10.04], [9.959, 5.845, 7.684], [2.048, 3.235, 6.542], [8.546, 8.543, 10.23], [10.395, 0.1, 8.079], [6.776, 6.877, 9.589], [1.39, 3.783, 9.069], [3.802, 5.15, 5.91], [4.202, 9.65, 9.674], [3.38, 9.627, 11.967], [8.996, 0.065, 7.217], [1.898, 2.119, 15.109], [3.404, 5.733, 11.31], [0.916, 9.347, 7.818], [1.829, 5.466, 13.869], [5.816, 2.69, 9.792], [4.922, 1.257, 11.892], [6.688, 1.162, 6.33], [1.024, 4.04, 13.862], [2.917, 7.122, 7.426], [7.582, 7.165, 12.269], [4.193, 2.637, 21.406], [1.54, 0.861, 21.655], [9.058, 10.006, 21.299], [6.804, 0.238, 25.832], [8.148, 5.005, 19.549], [9.485, 0.264, 16.738], [8.733, 6.014, 24.192], [5.618, 2.95, 18.05], [4.246, 5.279, 21.139], [9.998, 3.974, 23.45], [7.042, 6.789, 20.067], [5.896, 7.044, 18.251], [0.773, 4.5, 19.592], [1.777, 6.07, 20.096], [2.98, 0.949, 20.136], [2.523, 7.854, 20.328], [0.278, 2.31, 22.472], [5.331, 5.814, 24.701], [9.11, 7.502, 22.006], [5.673, 2.227, 22.855], [3.92, 10.446, 21.838], [3.644, 9.406, 24.66], [5.737, 10.077, 20.928], [10.363, 5.893, 22.811], [7.67, 7.592, 23.485], [1.29, 9.399, 13.925], [6.632, 4.076, 20.333], [6.66, 1.452, 21.023], [6.716, 4.816, 25.675], [2.123, 9.75, 19.333], [0.436, 7.515, 23.956], [5.564, 9.857, 24.641], [4.788, 3.831, 19.614], [6.411, 8.403, 21.968], [7.477, 2.681, 23.742], [9.419, 2.298, 20.986], [3.642, 7.604, 22.202], [6.231, 6.092, 22.9], [2.055, 2.477, 23.576], [9.762, 5.182, 20.881], [2.808, 0.549, 23.404], [6.129, 7.885, 24.812], [3.039, 2.695, 19.017], [8.65, 8.261, 20.122], [1.475, 10.159, 16.26], [6.449, 0.27, 23.024], [4.689, 4.101, 23.678], [1.475, 3.559, 21.192], [3.577, 6.546, 25.203], [3.01, 4.103, 22.547], [7.3, 5.648, 17.735], [2.925, 0.211, 14.927], [8.612, 9.272, 24.103], [9.956, 0.806, 23.547], [9.426, 6.752, 18.787], [8.968, 2.401, 25.781], [2.326, 5.997, 15.332], [1.904, 5.64, 23.169], [4.524, 1.292, 24.228], [0.89, 9.138, 17.824], [9.508, 3.835, 18.565], [8.246, 0.93, 24.662], [7.81, 6.55, 15.127], [10.295, 9.279, 22.832], [8.37, 4.057, 24.876], [0.767, 2.089, 17.754], [9.62, 5.368, 16.182], [6.668, 0.444, 16.745], [2.527, 7.673, 23.959], [1.522, 9.604, 23.708], [5.586, 2.041, 16.381], [2.475, 2.786, 16.971], [8.884, 6.793, 16.983], [7.792, 7.89, 13.951], [3.724, 1.172, 16.671], [8.319, 4.538, 15.12], [1.838, 4.694, 17.689], [6.257, 8.643, 14.571], [5.15, 3.572, 13.089], [4.8, 1.326, 14.454], [7.95, 10.116, 17.653], [4.723, 7.911, 19.855], [9.706, 9.378, 18.844], [9.515, 2.235, 17.425], [3.231, 0.947, 11.468], [7.45, 8.246, 17.448], [4.397, 5.529, 18.369], [7.142, 1.855, 13.283], [1.106, 6.71, 13.125], [8.842, 2.905, 15.856], [4.943, 4.632, 14.547], [8.718, 0.953, 13.389], [0.972, 8.335, 21.372], [6.028, 8.863, 11.223], [7.25, 9.701, 19.551], [4.673, 0.311, 19.445], [2.054, 1.581, 12.736], [2.927, 6.074, 17.119], [3.769, 8.954, 14.847], [3.91, 3.921, 15.883], [4.711, 7.374, 16.626], [9.686, 8.217, 13.83], [4.083, 7.196, 11.177], [8.329, 1.378, 18.611], [10.208, 9.74, 15.164], [5.265, 6.845, 21.441], [10.103, 8.21, 16.401], [8.351, 1.022, 20.438]]}, "structure_after_r2SCAN": {"cell_angstrom": [10.5, 10.5, 31.0], "elements": "Si O O Si Si Si Si O O Si Si O Si O O O O O O Si O O Si O O O O Si O Si O Si O O O O O O Si O O O Si O Si O Si Si O Si O Si Si O O Si O O O O O O O Si O Si O O O O O O O O O O Hf O O O O O O Hf Hf O Hf Hf Hf Hf O Hf O O Hf Hf Hf O O O O O O Hf Hf O O O O O O O Hf O O Hf O O O O O Hf O Hf O O O O O O O Hf O Hf O Hf Hf O O O Hf O Hf Hf Ti Ti O Ti O O O O Ti O O Ti Ti O O O O O Ti Ti O O O O O Ti O O O O O O Ti Ti O Ti", "tags": "111001111100101010001101100110101000101010111000011100101001101101110101111211211211111112111211211121221121112122111221211122121221121121112211111111111111111111111111111111111111", "positions_angstrom": [[5.584, 1.928, 13.174], [4.305, 4.588, 10.557], [2.047, 5.872, 10.52], [3.596, 3.694, 6.559], [5.059, 10.08, 8.379], [9.251, 3.753, 11.978], [5.007, 7.794, 15.076], [8.944, 10.391, 11.926], [8.482, 9.972, 14.522], [0.674, 8.175, 13.033], [6.963, 6.134, 8.146], [6.933, 4.547, 8.437], [9.702, 9.498, 10.824], [4.485, 0.013, 5.168], [8.63, 4.463, 13.296], [4.47, 0.942, 7.682], [10.456, 1.015, 14.332], [0.477, 1.61, 7.826], [4.698, 9.013, 7.231], [1.615, 8.083, 7.018], [5.097, 6.37, 14.272], [10.273, 5.907, 9.253], [4.222, 6.594, 6.512], [9.981, 2.404, 12.602], [8.171, 3.536, 10.753], [10.227, 4.294, 7.168], [6.672, 10.283, 8.545], [4.457, 8.758, 11.066], [6.552, 3.872, 15.38], [5.058, 1.201, 6.165], [3.197, 5.193, 12.838], [3.952, 9.093, 5.767], [10.199, 0.014, 9.683], [4.401, 7.62, 5.231], [2.312, 8.982, 5.808], [0.42, 6.954, 6.945], [0.021, 4.503, 11.342], [8.428, 6.353, 7.444], [4.326, 3.271, 9.608], [5.656, 6.439, 7.254], [0.428, 8.651, 11.493], [4.059, 3.789, 8.106], [0.957, 2.298, 13.753], [3.274, 2.104, 10.055], [7.275, 3.272, 9.4], [4.502, 2.638, 5.715], [7.608, 0.792, 7.646], [0.862, 3.185, 7.643], [8.03, 2.126, 8.518], [7.267, 7.821, 10.816], [2.231, 7.388, 17.96], [0.821, 4.971, 10.045], [9.959, 5.845, 7.684], [2.048, 3.235, 6.542], [8.593, 8.516, 10.2], [10.395, 0.1, 8.079], [6.788, 6.876, 9.586], [1.39, 3.783, 9.069], [3.802, 5.15, 5.91], [4.217, 9.63, 9.673], [3.432, 9.614, 11.983], [8.996, 0.065, 7.217], [1.955, 2.048, 15.115], [3.444, 5.717, 11.301], [0.916, 9.347, 7.818], [1.927, 5.398, 13.871], [5.824, 2.671, 9.77], [4.961, 1.235, 11.864], [6.688, 1.162, 6.33], [1.091, 3.989, 13.853], [2.917, 7.122, 7.426], [7.64, 7.171, 12.256], [4.339, 2.521, 21.417], [1.681, 0.748, 21.673], [9.208, 9.909, 21.309], [6.952, 0.117, 25.845], [8.28, 4.925, 19.558], [9.551, 0.211, 16.719], [8.882, 5.893, 24.204], [5.713, 2.84, 18.047], [4.388, 5.165, 21.15], [10.146, 3.853, 23.463], [7.164, 6.695, 20.075], [6.008, 6.958, 18.254], [0.908, 4.371, 19.616], [1.939, 5.928, 20.085], [3.124, 0.824, 20.149], [2.659, 7.722, 20.342], [0.427, 2.195, 22.499], [5.48, 5.693, 24.714], [9.246, 7.394, 22.017], [5.818, 2.119, 22.879], [4.063, 10.335, 21.847], [3.792, 9.285, 24.672], [5.883, 9.974, 20.954], [10.509, 5.778, 22.831], [7.818, 7.471, 23.498], [1.355, 9.364, 13.918], [6.766, 3.974, 20.304], [6.816, 1.354, 21.051], [6.864, 4.695, 25.688], [2.272, 9.628, 19.347], [0.584, 7.394, 23.968], [5.712, 9.736, 24.654], [4.906, 3.714, 19.628], [6.552, 8.29, 21.984], [7.626, 2.56, 23.755], [9.584, 2.21, 20.976], [3.778, 7.488, 22.21], [6.36, 5.976, 22.904], [2.204, 2.356, 23.589], [9.9, 5.083, 20.875], [2.956, 0.428, 23.417], [6.278, 7.764, 24.824], [3.148, 2.587, 19.036], [8.779, 8.184, 20.14], [1.547, 10.078, 16.281], [6.597, 0.149, 23.037], [4.838, 3.98, 23.691], [1.619, 3.452, 21.217], [3.725, 6.425, 25.216], [3.153, 3.982, 22.566], [7.425, 5.579, 17.74], [2.992, 0.118, 14.932], [8.76, 9.151, 24.116], [10.104, 0.685, 23.56], [9.538, 6.685, 18.794], [9.117, 2.28, 25.794], [2.483, 5.857, 15.334], [2.053, 5.519, 23.182], [4.672, 1.171, 24.241], [1.012, 9.047, 17.85], [9.622, 3.76, 18.55], [8.394, 0.809, 24.675], [7.891, 6.49, 15.115], [10.444, 9.165, 22.859], [8.518, 3.936, 24.889], [0.855, 1.973, 17.781], [9.711, 5.317, 16.177], [6.765, 0.388, 16.745], [2.675, 7.552, 23.972], [1.671, 9.483, 23.72], [5.649, 1.972, 16.371], [2.559, 2.664, 16.986], [8.982, 6.734, 17.001], [7.86, 7.848, 13.962], [3.799, 1.063, 16.678], [8.396, 4.484, 15.127], [1.949, 4.576, 17.69], [6.329, 8.6, 14.607], [5.193, 3.497, 13.126], [4.84, 1.221, 14.437], [8.037, 10.051, 17.655], [4.844, 7.804, 19.862], [9.826, 9.316, 18.848], [9.609, 2.165, 17.432], [3.259, 0.932, 11.455], [7.538, 8.18, 17.453], [4.516, 5.419, 18.367], [7.18, 1.779, 13.31], [1.219, 6.676, 13.158], [8.943, 2.854, 15.849], [5.02, 4.565, 14.581], [8.77, 0.885, 13.394], [1.105, 8.191, 21.378], [6.067, 8.86, 11.207], [7.381, 9.611, 19.568], [4.825, 0.216, 19.467], [2.091, 1.547, 12.722], [3.035, 5.958, 17.159], [3.824, 8.854, 14.862], [4.04, 3.746, 15.904], [4.825, 7.279, 16.632], [9.771, 8.147, 13.843], [4.116, 7.184, 11.179], [8.437, 1.297, 18.624], [10.28, 9.673, 15.182], [5.413, 6.73, 21.452], [10.19, 8.162, 16.415], [8.502, 0.931, 20.455]]}, "run_times": ["melt and quench of 2 cells with the learned potential PET-MAD, 64 runs (180 atoms): 2,387 to 5,662 s each on 4 vCPUs (AMD EPYC, Intel Xeon).", "r²SCAN relaxation, 128 runs (180 atoms): 97 to 650 s each on 16 vCPUs (AMD EPYC, Intel Xeon).", "HSE06 single point, 4 runs (180 atoms): 464 to 600 s each on 16 vCPUs (AMD EPYC)."]}